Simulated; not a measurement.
{"formula": "AgMn2Te4", "space_group": "Fd-3m", "property": "magnetic ground state among collinear orders", "method": {"name": "r²SCAN+rVV10", "program": "dft", "known_error": "On metals of V to Ni other than oxides and halides in our tests, it told rightly whether a magnet has a net moment or is an antiferromagnet in 82 of 96, made strong magnets' net moments 14% too large on average, and gave moments to 13 of 22 that have no magnetic order. Its competing phases and elements may have used any of our builds. Put on one zero, their energies agreed within 0.13 meV per atom in nine of ten, but about one magnetic run in fifty ended in another state."}, "notes": ["The moments are spins alone, and a site's is that within a sphere whose radius is about 0.4 of its atom's shortest bond.", "The values with spin–orbit coupling rest on a further run, with no atom moved and the spins started along c. All the others leave it out.", "The polarisation is averaged over about 0.1 eV.", "Moments that are too large can reverse the polarisation's sign, as they do in iron.", "In our tests, without rVV10, r²SCAN made most magnetic metals' net moments too large, a few by over half. A weak moment can be several times too large, and even a large one may not be real."], "caution": "Some of these results are doubtful; see the notes after them.", "structure": {"origin_choice": 2, "cell": {"a": 11.519}, "sites": [["Ag", "8a", 0.125, 0.125, 0.125], ["Mn", "16d", 0.5, 0.5, 0.5], ["Te", "32e", 0.2609, 0.2609, 0.2609]], "relaxed_in": "r²SCAN+rVV10", "starting_structure": "a calculated one, made by putting other elements into a structure from the Materials Project or the Crystallography Open Database and relaxing it with the learned potential PET-OMat"}, "values": {"magnetic_order": "ferromagnetic", "kind_of_order_is_decided_in_this_method": true, "net_moment_μB_per_formula_unit": 7.07, "magnetisation_T": 0.43, "site_moments_μB": {"Ag": -0.06, "Mn": 3.92, "Te": -0.17}, "spin_polarisation_at_fermi_level_percent": 82, "with_spin_orbit": {"sizes_of_spin_moments_μB": {"Mn": 3.93, "Te": 0.16}, "net_spin_moment_μB_per_formula_unit": 7.16}, "without_it_on_the_same_k_points": {"sizes_of_spin_moments_μB": {"Mn": 3.92, "Te": 0.17}, "net_spin_moment_μB_per_formula_unit": 7.05}, "list_of_orders": [{"order": "parallel spins", "energy_meV_per_magnetic_atom": 0}, {"order": "spins opposed in 2/3 of the Mn–Mn pairs at 4.07 Å and 2/3 at 7.05 Å", "energy_meV_per_magnetic_atom": 72}, {"order": "spins opposed in 1/4 of the Mn–Mn pairs at 4.07 Å and half at 7.05 Å", "energy_meV_per_magnetic_atom": 87}, {"order": "spins opposed in 1/3 of the Mn–Mn pairs at 4.07 Å and 2/3 at 7.05 Å", "energy_meV_per_magnetic_atom": 107}]}, "ground_state": {"method": "r²SCAN+rVV10", "program": "dft", "energy_above_hull_meV_per_atom": 15}, "notes_on_the_results": {"notes": ["By their coarse meshes of k-points, the list's energies can be several meV off.", "This is the lowest state found from five collinear starts. The list's distances and energies, per Mn, are from rougher runs with fewer k-points, on the structure relaxed from parallel spins. With the two compared states relaxed and with the full k-points, the best other state lies 63 meV per Mn higher. The list leaves out further states, from +127 up.", "It isn't a half-metal: the minority spin has a gap of 0.33 eV, but the Fermi level lies 0.17 eV below it."]}}